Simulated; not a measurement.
{"formula": "Fe2TaAl", "space_group": "Fm-3m", "property": "spin–orbit splittings at the band edges", "method": {"name": "r²SCAN with spin–orbit coupling", "program": "dft", "known_error": "In our tests on 11 semiconductors with no atom heavier than tellurium, r²SCAN's split-off energies were typically 5% under the measured ones (in Carrier and Wei, arXiv:cond-mat/0403409), while its gaps are usually too narrow, and its spin splittings have had only one test against measurement (Sakano et al., arXiv:1205.3005)."}, "notes": ["The bands, and so the gap, were made self-consistent with spin–orbit coupling, with no atom moved.", "The crystal has an inversion, which with time reversal keeps every level twofold, so no band's spins are split.", "The remaining notes are on the crystal's structure and ground state.", "In an intermetallic compound, boride, carbide or silicide of a transition metal, the gap in r²SCAN can be too wide as well as too narrow."], "values": {"r²SCAN_gap_without_the_coupling_eV": 0.73, "r²SCAN_gap_with_the_coupling_eV": 0.68, "valence_top_at": "Γ", "conduction_bottom_at": "X", "valence_split_off_energy_eV": 0.069, "valence_spin_splitting_meV": 0, "valence_spin_splitting_coefficient_α_eV_Å": 0, "conduction_spin_splitting_meV": 0, "conduction_spin_splitting_coefficient_α_eV_Å": 0}, "structure": {"cell": {"a": 5.865}, "sites": [["Fe", "8c", 0.25, 0.25, 0.25], ["Ta", "4a", 0, 0, 0], ["Al", "4b", 0.5, 0.5, 0.5]], "relaxed_in": "r²SCAN", "starting_structure": "a calculated one from the Open Quantum Materials Database"}, "ground_state": {"method": "r²SCAN", "program": "dft", "energy_above_hull_meV_per_atom": 0, "magnetic_order": "none"}, "notes_on_the_results": {"notes": ["Without the coupling, the valence edge at Γ is a threefold level. With it, the edge there is twofold, counting spins, and a fourfold level lies 69 meV lower, which is the split-off energy. The coupling has the reverse of its sign in p orbitals, so papers often give this energy a minus sign.", "Without the coupling, the conduction edge isn't a threefold level that lies clear of the other bands, so it gets no split-off energy."]}, "run_times": {"this_property": ["r²SCAN+SOC single point with band energies (4 atoms, 7×7×7 k-mesh, with a search for the band edges over many further k-points): 6 s on 4 vCPUs (AMD EPYC)."]}}